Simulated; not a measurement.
{"formula": "Cu5AlSi", "space_group": "Cmcm", "property": "relaxed structure and formation energy", "method": {"name": "r²SCAN", "program": "dft", "known_error": "On alloys and other crystals with few anions or none in our tests, it missed measured formation enthalpies by 0.05 eV per atom and volumes by 1.5% on average. Its competing phases and elements may have used any of our builds. Put on one zero, their energies agreed within 0.13 meV per atom in nine of ten, but about one magnetic run in fifty ended in another state."}, "notes": ["A learned potential took the relaxation's first steps, and DFT finished it. No distortion of lower symmetry was looked for, except any that an order of spins or orbitals brings, so the crystal may be unstable against one.", "The hull is built from a list of measured and predicted phases of these elements, in the same method. Most of those were relaxed by a learned potential and then loosely by DFT, which in a few left the potential's cell as it was.", "In our tests the cohesive energies of 22 transition metals missed by 0.4 eV per atom on average, and a compound carries its elements' errors in proportion.", "The states at the Fermi level are averaged over about 0.1 eV.", "A label such as Cu1 counts that element's sites, in the structure's order.", "The formation energy is relative to fcc Cu, fcc Al and diamond Si.", "Our list of phases has no other structure of this formula, so none was compared."], "structure": {"cell": {"a": 6.674, "b": 5.384, "c": 9.684}, "sites": [["Cu", "4c", 0, 0.0772, 0.25], ["Cu", "16h", 0.2061, 0.3551, 0.11], ["Al", "4c", 0, 0.6406, 0.25], ["Si", "4a", 0, 0, 0]], "relaxed_in": "r²SCAN", "before_relaxation": {"source": "a calculated one from the Alexandria database", "space_group": "Cmcm", "cell": {"a": 6.795, "b": 5.464, "c": 9.685}, "sites": [["Cu", "4c", 0, 0.0776, 0.25], ["Cu", "16h", 0.2052, 0.3588, 0.1099], ["Al", "4c", 0, 0.6433, 0.25], ["Si", "4a", 0, 0, 0]]}}, "values": {"formation_energy_eV_per_atom": -0.051, "energy_above_hull_meV_per_atom": 95, "cohesive_energy_eV_per_atom": 4.01, "band_gap_eV": 0.0, "states_at_fermi_level_per_eV_per_atom": 0.23, "unenhanced_sommerfeld_coefficient_mJ_per_K2_per_mol_of_atoms": 0.54, "density_g_per_cm3": 7.12, "volume_Å3_per_atom": 12.43, "magnetic_order": "none", "dimensions_of_bonding": 3, "is_polar": false, "nearest_neighbours_Å": {"Cu–Al": 2.35, "Cu–Si": 2.36}, "neighbours": {"Cu1": "1 Al at 2.35 Å, 8 Cu (4 at 2.44 and 4 at 2.67 Å) and 2 Si at 2.46 Å", "Cu2": "2 Si at 2.36 and 2.59 Å, 8 Cu at 2.44 to 2.76 Å and 2 Al at 2.47 and 2.65 Å", "Al": "9 Cu (1 at 2.35, 4 at 2.47 and 4 at 2.65 Å)", "Si": "10 Cu (4 at 2.36, 2 at 2.46 and 4 at 2.59 Å)"}, "shortest_distances_of_other_pairs_Å": {"Al–Si": 3.1}, "lowest_mixture_of_other_formulas": [{"formula": "Cu4Si", "space_group": "P2_13", "share_of_atoms": 0.491, "formation_energy_eV_per_atom": -0.081, "structure_is_from": "our own calculations"}, {"formula": "Cu9Al4", "space_group": "P-43m", "share_of_atoms": 0.464, "formation_energy_eV_per_atom": -0.23, "structure_is_from": "the Materials Project"}, {"formula": "Si", "share_of_atoms": 0.045}], "energy_above_that_mixture_meV_per_atom": 95}, "notes_on_the_results": {"notes": ["No lower state came from starting with parallel spins."]}, "run_times": {"relaxation_and_ground_state": ["The learned potential PET-MAD, first guess at the structure, which DFT may not use (14 atoms): 13 s on 4 vCPUs (AMD EPYC).", "r²SCAN single point, 4 runs (14 atoms): from 20 s (192 k-points, light settings) to 36 s (192 k-points, spin-polarised, light settings) on 4 vCPUs (Intel Xeon), summing to 1.9 min.", "r²SCAN single point (14 atoms, 486 k-points): 19 s on 16 vCPUs (Intel Xeon).", "r²SCAN relaxation, 2 runs (14 atoms): 29 s (486 k-points, 7 steps) and 37 s (288 k-points, 6 steps) on 16 vCPUs (Intel Xeon).", "r²SCAN single point with band energies (14 atoms, 288 k-points, bands at 213 k-points): 22 s on 16 vCPUs (Intel Xeon).", "Together these used 37 vCPU-minutes."]}}